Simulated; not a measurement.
{"formula": "VNiZn2", "space_group": "P4/mmm", "property": "relaxed structure and formation energy", "method": {"name": "r²SCAN", "program": "dft", "known_error": "On magnetic metals in our tests, it missed measured formation enthalpies by 0.08 eV per atom and volumes by 2% on average. Its competing phases and elements may have used any of our builds. Put on one zero, their energies agreed within 0.13 meV per atom in nine of ten, but about one magnetic run in fifty ended in another state."}, "notes": ["A learned potential took the relaxation's first steps, and DFT finished it. No distortion of lower symmetry was looked for, except any that an order of spins or orbitals brings, so the crystal may be unstable against one.", "The hull is built from a list of measured and predicted phases of these elements, in the same method. Most of those were relaxed by a learned potential and then loosely by DFT, which in a few left the potential's cell as it was.", "In our tests the cohesive energies of 22 transition metals missed by 0.4 eV per atom on average, and a compound carries its elements' errors in proportion.", "The states at the Fermi level are averaged over about 0.1 eV.", "The formation energy is relative to bcc V, ferromagnetic fcc Ni and hcp Zn.", "Our list of phases has no other structure of this formula, so none was compared."], "caution": "Some of these results are doubtful; see the notes after them.", "structure": {"cell": {"a": 2.656, "c": 7.259}, "sites": [["V", "1a", 0, 0, 0], ["Ni", "1b", 0, 0, 0.5], ["Zn", "2h", 0.5, 0.5, 0.274]], "relaxed_in": "r²SCAN", "before_relaxation": {"source": "a calculated one from the Alexandria database", "space_group": "P4/mmm", "cell": {"a": 2.644, "c": 7.399}, "sites": [["V", "1a", 0, 0, 0], ["Ni", "1b", 0, 0, 0.5], ["Zn", "2h", 0.5, 0.5, 0.2695]]}}, "values": {"formation_energy_eV_per_atom": -0.17, "energy_above_hull_meV_per_atom": 23, "cohesive_energy_eV_per_atom": 3.24, "band_gap_eV": 0.0, "states_at_fermi_level_per_eV_per_atom": 0.25, "unenhanced_sommerfeld_coefficient_mJ_per_K2_per_mol_of_atoms": 0.6, "density_g_per_cm3": 7.79, "volume_Å3_per_atom": 12.8, "magnetic_order": "antiferromagnetic", "kind_of_order_is_decided_in_this_method": true, "net_moment_μB_per_formula_unit": 0.0, "dimensions_of_bonding": 3, "is_polar": false, "nearest_neighbours_Å": {"Ni–Zn": 2.49, "V–V": 2.66}, "neighbours": {"V": "4 V at 2.66 Å and 8 Zn at 2.74 Å [cuboctahedron]", "Ni": "8 Zn at 2.49 Å and 4 Ni at 2.66 Å [cuboctahedron]", "Zn": "4 Ni at 2.49 Å, 4 Zn at 2.66 Å and 4 V at 2.74 Å [cuboctahedron]"}, "shortest_distances_of_other_pairs_Å": {"V–Ni": 3.63}, "lowest_mixture_of_other_formulas": [{"formula": "Ni16Zn53", "space_group": "Cmce", "share_of_atoms": 0.622, "formation_energy_eV_per_atom": -0.201, "structure_is_from": "the Materials Project"}, {"formula": "V3Ni", "space_group": "Pm-3n", "share_of_atoms": 0.333, "formation_energy_eV_per_atom": -0.17, "structure_is_from": "the Materials Project"}, {"formula": "NiZn", "space_group": "P4/mmm", "share_of_atoms": 0.045, "formation_energy_eV_per_atom": -0.254, "structure_is_from": "the Materials Project"}], "energy_above_that_mixture_meV_per_atom": 23}, "notes_on_the_results": {"notes": ["Only some starts reach its moments, and DFT often gives such a metal moments that the real one lacks, so this one's may not be real."]}, "run_times": {"relaxation_and_ground_state": ["The learned potential PET-OMat, first guess at the structure, which DFT may not use (4 atoms): 13 s on 4 vCPUs (AMD EPYC).", "r²SCAN single point, 21 runs: from 8 s (4 atoms, 800 k-points, light settings) to 45 s (8 atoms, 400 k-points, spin-polarised, light settings) on 4 vCPUs (Intel Xeon), summing to 5.9 min.", "r²SCAN relaxation, 4 runs (4 atoms, 726 k-points, spin-polarised, 5 steps): 24 to 25 s each on 4 vCPUs (Intel Xeon), summing to 98 s.", "r²SCAN relaxation, 2 runs: 12 s (8 atoms, 400 k-points, spin-polarised, 6 steps) and 13 s (4 atoms, 4,056 k-points, 4 steps) on 16 vCPUs (Intel Xeon).", "r²SCAN single point with band energies (8 atoms, 1,125 k-points, bands at 184 k-points, spin-polarised): 23 s on 16 vCPUs (Intel Xeon).", "Together these used 44 vCPU-minutes."]}}